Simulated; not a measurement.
{"formula": "Cu2ZnSiTe3S", "space_group": "Cm", "property": "point defect", "of": {"defect": "F on S's site"}, "method": {"name": "r²SCAN supercell at one k-point, searched from several starting structures in PBEsol, corrected for its size, and set against HSE06's band edges", "program": "VASP 6.6.1, with our DFT code for the band edges and the permittivity, and pydefect 0.10.1 for the correction", "known_error": "Twenty donors' levels were 0.15 eV from measured ones on average, but the seven deeper than 0.1 eV were 0.4 off and the worst 1.4; formation energies were 0.5 eV off for Schottky and Frenkel pairs, nearly all in halides, and a like calculation of neutral oxygen vacancies was 0.8 eV off."}, "notes": ["Charges from +1 to −1 were calculated, in a supercell of 48 atoms whose images lie 10.8 Å apart. There, at one mean-value k-point, away from Γ, VASP relaxed eleven defect structures with PBEsol, and then, with r²SCAN, the best at each charge that the defect held. A relaxation stops, often at its first step in the second functional, once it is predicted to gain under 4 meV more in the first or 8 meV in the second, and that gain is counted. One that runs out of steps may have up to 50 meV left. The size correction (after Kumagai and Oba) uses a static permittivity of 11.8 to 12.3 by axis.", "F₂ is taken as no richer than at 1000 K and 1 bar, and all else is at 0 K.", "Only the nearest neighbours are listed, so longer bonds may be left out.", "The remaining notes are on the crystal's structure and ground state.", "r²SCAN puts Cu's and Ag's filled d levels too high, so such a compound's gap is typically 0.6 to 1.1 eV too narrow, and can close."], "caution": "Some of these results are doubtful; see the notes after them.", "values": {"host_band_gap_eV": 1.11, "stable_charges": [1, -1], "transition_levels": [{"charges": "+1/-1", "above_valence_band_eV": 0.83, "below_conduction_band_eV": 0.27}], "formation_energy_with_fermi_level_at_valence_band_top_eV": {"+1": 1.28, "-1": 2.95}, "formation_energy_with_fermi_level_in_mid_gap_eV": 1.83, "growth_for_these_energies": {"favours_the_defect": "most", "chemical_potentials_from_elements_at_0_K_eV": {"F": -4.18, "S": -1.05}, "in_equilibrium_with": ["the phases into which the crystal would decompose, in its place", "solid Cu₄Si from our own calculations", "solid SiS₂ from the Materials Project", "solid ZnTe from the Materials Project", "solid Cu₃SiTe₄ from Alexandria", "solid Cu₂ZnSiS₄ from the Materials Project", "solid SiF₄ from the Materials Project"]}}, "structure": {"cell": {"a": 8.15, "b": 8.236, "c": 7.008, "beta": 124.71}, "sites": [["Cu", "4b", 0, 0.2234, 0], ["Zn", "2a", 0.4683, 0, 0.4627], ["Si", "2a", 0.0046, 0, 0.4626], ["Te", "2a", 0.6222, 0, 0.2084], ["Te", "4b", 0.12, 0.2422, 0.7334], ["S", "2a", 0.1074, 0, 0.2331]], "relaxed_in": "r²SCAN", "starting_structure": "a calculated one from the Open Quantum Materials Database"}, "ground_state": {"method": "r²SCAN", "program": "our DFT code", "energy_above_hull_meV_per_atom": 48, "magnetic_order": "none"}, "notes_on_the_results": {"notes": ["Aligned by the mean electrostatic potential, HSE06's valence-band top lies 0.45 eV below r²SCAN's, and its conduction-band bottom 0.09 eV above r²SCAN's, whose gap is 0.56 eV with the supercell's settings. These values leave out spin–orbit coupling, which narrows the ground state's gap by 0.06 eV. Unless it is said below, a deep level stays put while those edges move, so its depth changes by that edge's shift.", "The level (+1/−1) takes more than one electron at once (negative U), and there the charge 0 lies 0.25 eV higher by a hydrogen-like estimate.", "At a charge of +1, it has 1 Si at 1.62 Å, where S had 1 Si at 2.20 Å, 2 Cu at 2.28 Å and 1 Zn at 2.42 Å (of which 2 Cu are now 3.38 Å away and 1 Zn is now 3.69 Å away), and lies 0.8 Å off the site, and one Zn atom has moved 0.9 Å away from the defect's site. At a charge of −1, it has 1 Zn at 1.96 Å and 2 Cu at 2.20 to 2.27 Å, where S had 1 Si at 2.20 Å, 2 Cu at 2.28 Å and 1 Zn at 2.42 Å (of which 1 Si is now 3.08 Å away), and lies 1.1 Å off the site, and one Cu atom has moved 1.0 Å towards the defect's site.", "These energies put the crystal 48 meV per atom above its competing phases of other formulas, so it is taken as level with them, which narrows the chemical potentials' range or fixes them."]}, "run_times": {"this_property": ["Our DFT code, r²SCAN single point (8 atoms, 60 k-points): 8 s on 4 vCPUs (Intel Xeon 6975P-C).", "Our DFT code, HSE06 single point with band energies (8 atoms, 75 k-points, bands at 3 k-points): 1.8 min on 16 vCPUs (AMD EPYC).", "Our DFT code, r²SCAN single point with band energies (8 atoms, 100 k-points, bands at 4 k-points): 17 s on 4 vCPUs (Intel Xeon Platinum 8488C).", "Our DFT code, r²SCAN DFPT Γ-point phonons, permittivity and Born charges with their ground state (8 atoms, 200 k-points, further k-points of its own for the field's response): 2.2 min on 16 vCPUs (AMD EPYC).", "pydefect, finite-size charge corrections, 10 runs: 2 to 3 s each on 4 vCPUs, summing to 21 s.", "Its runs, timed or not, include those on the perfect crystal, and any on an element, but not those behind its hull of competing phases."]}}